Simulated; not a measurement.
{"material": "amorphous SiO₂/largely crystalline HfO₂ with an oxide layer of 50% Pa and 50% Ta, at 3.6×10¹⁴ cations/cm²", "family": "thinner and thicker dipole layers between amorphous silica and largely crystalline hafnia", "design": {"dopant": "Ta", "codopant": "Pa", "share": 50, "cations": 4}, "added_cations_1e14_per_cm2": {"Pa": 1.81, "Ta": 1.81}, "method": "Learned potentials made this structure. NEP89 quenched the two films, and PET-MAD relaxed them, and then, with every mass set to 25 u, melted the middle of the stack at 5000 K, held it at 3200 K for 4.5 ps, cooled it to 1400 K in 9 ps and then to 100 K, and relaxed it. r²SCAN at 500 eV (PAW, Γ point, dipole correction) then relaxed it for up to 12 steps, towards 0.12 eV/Å. Atoms tagged 0 stayed where the potentials put them, and those tagged 2 moved as one body. The undoped stacks' and crystalline oxides' values were calculated beforehand in the DFT code, with the same PAW files. A threshold shift is the vacuum step of a blank, which is the same stack with a layer of HfO₂, less this stack's. The blank's layer has as many cations as this one. What HSE06 adds to the blank is taken from a blank with eight. No cell was tested for whether bonds still join the silica to the hafnia.", "check_against_measurements": "At this dose the method failed its check. With La, Al and Y, mean shifts from the blank were 0.165 V off, where predicting no shift gives 0.166, though the three came out in the measured order. From the stack with no layer, which wasn't the check's zero, they were 0.05 V off. The measured values were interpolated or scaled from other doses, and the other elements and quantities are unchecked at this one. No measured shift was compared for Pa. Measured with Ta alone, in other stacks: about +0.1 V from a cap of unknown dose (Sato et al., VLSI Symposium 2008).", "limits": "There is no silicon channel, gate metal or fixed charge, and the layer was put at the interface by hand. The potentials have no explicit long-range electrostatics. PET-MAD's energies favour large dipoles more than r²SCAN's do, so it probably exaggerates differences between layers. The slab's free faces can set its gap. The melt's height is fixed by an assumed volume for each oxide, which the added thickness mostly repeats.", "note": "This is one small glass. Its step scatters from glass to glass by 0.6 to 1.2 V, depending on the layer, so only the mean of many is a prediction. A state's shares are as the DFT code divides it among the atoms, and another division would give other shares.", "zero_of_the_shifts": "The blank only adds HfO₂ to HfO₂, which should shift nothing, yet its vacuum step lies 0.21 ± 0.05 V from that of the stack with no layer, for an unknown cause. So the zero of these shifts is unsure by about that much, and those from the blank were mostly more negative than the measured ones.", "threshold_shift_of_all_cells_V": {"mean": -0.216, "standard_error": 0.064, "cells": 125, "mean_from_the_stack_with_no_layer": -0.003}, "r2SCAN": {"vacuum_step_hafnia_less_silica_eV": -1.05, "slab_gap_eV": 2.832, "highest_filled_state_shares": {"O": 0.95, "Si": 0.0, "Hf": 0.05, "Pa": 0.0, "Ta": 0.0}, "lowest_empty_state_shares": {"O": 0.09, "Si": 0.0, "Hf": 0.01, "Pa": 0.9, "Ta": 0.01}, "threshold_shift_V": -0.819, "largest_force_left_eV_per_angstrom": 0.073, "dopants": {"Pa": {"effective_coordination_number": 5.61, "oxygen_bond_angstrom": 2.191, "share_of_its_oxygens_on_Si": 0.38, "share_of_its_oxygens_on_Hf": 0.69}, "Ta": {"effective_coordination_number": 4.67, "oxygen_bond_angstrom": 1.914, "share_of_its_oxygens_on_Si": 0.0, "share_of_its_oxygens_on_Hf": 0.9}}, "Si_O_Si_bridges": 45, "oxygens_on_one_Si": 7, "O_O_bonds": 0}, "structure_from_the_learned_potentials": {"cell_angstrom": [10.5, 10.5, 28.0], "elements": "O O O O Si O O Si Si Si O O Si O O O O Si Si O O O O O Si Si O Si O O O O O Si Si Si O Si Si Si Si O O O O O O Si O O O O O O O O O O Si Si Si O O Si O O Si O O O Si O O O Hf O O Hf O O O Hf O O Hf O Hf Hf O O O O Hf Hf Hf O O O Hf Hf O O O O O O O Hf Hf Hf Hf O O Hf Hf O O O O Hf O O Hf Hf O Hf O Hf O O O Hf O O O O O O Hf O O O O O O O O O O O Pa Pa O Ta Ta O O O", "tags": "01001011111001110110111010011010100000000111001001101010000100000110111021211212122221222112111221122222221111111222111112112112121212122222121111111111111111", "positions_angstrom": [[6.782, 2.084, 7.432], [9.166, 8.013, 10.919], [2.41, 1.189, 8.229], [6.141, 0.869, 5.192], [1.013, 6.186, 12.069], [6.708, 7.78, 6.46], [4.918, 7.5, 12.096], [10.458, 2.026, 10.909], [10.005, 4.972, 9.68], [6.255, 8.271, 11.604], [5.359, 2.092, 11.893], [4.824, 8.987, 5.313], [7.979, 6.825, 6.878], [6.095, 8.592, 15.016], [4.525, 6.111, 9.947], [0.558, 5.808, 10.584], [10.348, 5.186, 8.114], [2.42, 0.472, 9.69], [8.262, 7.27, 9.797], [9.706, 1.882, 7.834], [1.404, 1.353, 10.582], [8.158, 2.354, 14.144], [8.534, 5.649, 9.97], [5.014, 4.557, 7.629], [5.294, 0.7, 11.038], [10.426, 5.354, 6.498], [1.465, 5.712, 6.046], [3.098, 2.388, 14.196], [2.07, 9.42, 9.312], [2.702, 5.34, 8.324], [10.15, 3.444, 10.165], [10.083, 3.88, 5.942], [2.98, 0.807, 14.528], [9.359, 0.531, 8.669], [7.016, 2.098, 5.819], [4.957, 0.007, 5.92], [5.346, 5.989, 5.37], [6.513, 0.741, 8.289], [1.21, 9.049, 7.952], [5.143, 7.518, 5.98], [9.977, 2.309, 6.288], [6.736, 7.805, 10.118], [8.934, 9.651, 13.034], [0.564, 5.247, 13.322], [9.336, 6.486, 6.003], [7.905, 10.429, 8.307], [3.791, 0.405, 10.544], [2.366, 6.455, 7.197], [0.948, 1.643, 5.953], [5.967, 9.885, 11.737], [6.154, 1.128, 9.766], [7.331, 5.355, 7.068], [0.347, 7.595, 12.652], [8.602, 1.874, 5.479], [3.997, 3.609, 10.025], [1.222, 7.476, 7.742], [6.362, 3.542, 5.419], [3.753, 7.246, 6.843], [2.174, 0.802, 6.633], [4.182, 6.181, 11.547], [5.979, 4.816, 6.349], [10.334, 9.829, 8.228], [5.356, 10.391, 7.518], [4.13, 4.898, 8.945], [1.809, 9.721, 6.605], [2.632, 6.309, 11.958], [4.309, 3.332, 11.639], [3.577, 0.885, 5.812], [9.415, 0.956, 10.234], [4.809, 4.796, 12.18], [9.132, 8.087, 12.63], [8.545, 7.534, 8.198], [7.641, 5.682, 20.981], [9.398, 7.044, 19.145], [2.39, 6.801, 21.278], [2.309, 7.676, 19.055], [4.008, 6.096, 17.718], [9.392, 1.55, 21.279], [7.915, 10.045, 16.322], [7.639, 8.208, 20.789], [4.293, 3.228, 15.008], [4.14, 4.218, 22.378], [4.131, 2.961, 20.795], [5.89, 8.174, 22.741], [2.389, 1.552, 21.279], [2.16, 5.739, 15.573], [5.892, 6.8, 21.273], [4.139, 9.467, 22.376], [2.392, 5.367, 22.808], [5.955, 9.318, 18.217], [7.828, 7.027, 16.975], [0.637, 8.208, 20.792], [6.406, 2.909, 15.483], [2.358, 9.971, 15.927], [4.166, 2.257, 18.36], [5.893, 5.366, 22.802], [0.638, 2.958, 20.797], [9.948, 0.777, 15.183], [5.671, 10.04, 16.355], [5.891, 1.55, 21.278], [9.391, 2.923, 22.75], [2.387, 8.174, 22.747], [5.89, 0.114, 22.804], [2.391, 0.116, 22.806], [4.139, 0.435, 20.986], [7.639, 2.958, 20.794], [4.19, 0.866, 17.008], [7.593, 8.21, 18.633], [7.489, 2.892, 18.631], [0.953, 3.01, 18.557], [4.258, 7.871, 18.53], [7.871, 2.106, 16.832], [9.869, 5.072, 15.765], [0.64, 9.463, 22.377], [7.641, 9.462, 22.375], [9.391, 0.113, 22.806], [0.184, 2.365, 16.902], [9.197, 9.579, 18.633], [5.648, 3.453, 17.324], [9.49, 0.646, 17.252], [5.99, 7.006, 19.215], [7.641, 0.433, 20.988], [8.161, 0.297, 14.416], [0.531, 6.825, 14.861], [9.389, 8.171, 22.744], [0.474, 8.419, 18.603], [2.372, 1.669, 19.182], [7.642, 4.216, 22.374], [0.391, 4.887, 18.405], [9.389, 5.365, 22.804], [0.114, 7.327, 16.921], [0.641, 4.215, 22.381], [1.707, 3.032, 14.756], [5.889, 2.926, 22.746], [3.857, 8.863, 16.717], [0.641, 0.432, 20.986], [0.642, 5.68, 20.988], [2.389, 2.925, 22.751], [9.392, 6.799, 21.275], [4.132, 8.21, 20.792], [9.362, 1.896, 19.045], [4.139, 5.684, 20.987], [5.937, 1.702, 19.206], [9.07, 7.302, 14.225], [1.55, 8.546, 14.954], [4.97, 5.905, 15.258], [6.165, 0.946, 14.924], [8.107, 4.696, 18.262], [7.245, 4.647, 14.874], [2.821, 3.618, 17.568], [6.903, 6.695, 14.889], [10.184, 3.028, 14.512], [10.352, 2.261, 12.506], [3.637, 4.992, 16.296], [9.482, 5.726, 17.513], [7.382, 7.669, 12.62], [0.931, 10.075, 17.4], [3.1, 2.838, 12.614]]}, "structure_after_r2SCAN": {"cell_angstrom": [10.5, 10.5, 28.0], "elements": "O O O O Si O O Si Si Si O O Si O O O O Si Si O O O O O Si Si O Si O O O O O Si Si Si O Si Si Si Si O O O O O O Si O O O O O O O O O O Si Si Si O O Si O O Si O O O Si O O O Hf O O Hf O O O Hf O O Hf O Hf Hf O O O O Hf Hf Hf O O O Hf Hf O O O O O O O Hf Hf Hf Hf O O Hf Hf O O O O Hf O O Hf Hf O Hf O Hf O O O Hf O O O O O O Hf O O O O O O O O O O O Pa Pa O Ta Ta O O O", "tags": "01001011111001110110111010011010100000000111001001101010000100000110111021211212122221222112111221122222221111111222111112112112121212122222121111111111111111", "positions_angstrom": [[6.782, 2.084, 7.432], [9.246, 8.125, 10.81], [2.41, 1.189, 8.229], [6.141, 0.869, 5.192], [1.092, 6.288, 11.954], [6.708, 7.78, 6.46], [5.011, 7.53, 12.071], [10.478, 2.069, 10.866], [10.024, 5.011, 9.674], [6.302, 8.36, 11.567], [5.347, 2.138, 11.875], [4.824, 8.987, 5.313], [7.979, 6.825, 6.878], [6.194, 8.789, 14.844], [4.554, 6.144, 9.895], [0.63, 5.86, 10.493], [10.348, 5.186, 8.114], [2.418, 0.468, 9.685], [8.294, 7.317, 9.786], [9.706, 1.882, 7.834], [1.405, 1.361, 10.561], [8.207, 2.6, 13.879], [8.572, 5.705, 10.022], [5.014, 4.557, 7.629], [5.28, 0.747, 11.025], [10.426, 5.354, 6.498], [1.465, 5.712, 6.046], [3.118, 2.618, 14.018], [2.076, 9.417, 9.308], [2.702, 5.34, 8.324], [10.163, 3.478, 10.116], [10.083, 3.88, 5.942], [3.093, 1.028, 14.285], [9.359, 0.531, 8.669], [7.016, 2.098, 5.819], [4.957, 0.007, 5.92], [5.346, 5.989, 5.37], [6.513, 0.741, 8.289], [1.21, 9.049, 7.952], [5.143, 7.518, 5.98], [9.977, 2.309, 6.288], [6.774, 7.869, 10.094], [9.078, 9.87, 12.833], [0.561, 5.377, 13.195], [9.336, 6.486, 6.003], [7.905, 10.429, 8.307], [3.789, 0.413, 10.539], [2.366, 6.455, 7.197], [0.948, 1.643, 5.953], [5.978, 9.953, 11.728], [6.146, 1.161, 9.756], [7.331, 5.355, 7.068], [0.497, 7.746, 12.479], [8.602, 1.874, 5.479], [4.032, 3.604, 9.959], [1.222, 7.476, 7.742], [6.362, 3.542, 5.419], [3.753, 7.246, 6.843], [2.174, 0.802, 6.633], [4.264, 6.226, 11.499], [5.979, 4.816, 6.349], [10.334, 9.829, 8.228], [5.356, 10.391, 7.518], [4.13, 4.898, 8.945], [1.809, 9.721, 6.605], [2.716, 6.346, 11.91], [4.352, 3.4, 11.556], [3.577, 0.885, 5.812], [9.414, 0.993, 10.227], [4.92, 4.839, 12.084], [9.278, 8.291, 12.494], [8.545, 7.534, 8.198], [7.739, 6.082, 20.71], [9.506, 7.422, 18.894], [2.488, 7.201, 21.007], [2.412, 8.016, 18.799], [4.123, 6.422, 17.449], [9.49, 1.949, 21.008], [7.992, 10.357, 16.091], [7.737, 8.608, 20.518], [4.353, 3.448, 14.747], [4.238, 4.617, 22.107], [4.229, 3.361, 20.524], [5.988, 8.574, 22.47], [2.487, 1.952, 21.008], [2.363, 6.018, 15.257], [5.99, 7.2, 21.002], [4.237, 9.866, 22.105], [2.49, 5.767, 22.536], [6.044, 9.67, 17.959], [7.992, 7.375, 16.738], [0.735, 8.607, 20.52], [6.498, 3.201, 15.179], [2.453, 10.267, 15.702], [4.249, 2.562, 18.083], [5.991, 5.765, 22.53], [0.736, 3.358, 20.526], [10.006, 1.1, 14.965], [5.752, 10.322, 16.083], [5.989, 1.95, 21.006], [9.489, 3.322, 22.478], [2.485, 8.574, 22.476], [5.988, 0.514, 22.533], [2.489, 0.516, 22.534], [4.237, 0.835, 20.714], [7.737, 3.358, 20.522], [4.264, 1.154, 16.759], [7.69, 8.589, 18.37], [7.576, 3.248, 18.36], [1.033, 3.35, 18.294], [4.354, 8.206, 18.271], [7.934, 2.431, 16.568], [10.024, 5.415, 15.611], [0.738, 9.863, 22.105], [7.739, 9.862, 22.103], [9.489, 0.512, 22.535], [0.182, 2.766, 16.646], [9.297, 9.937, 18.386], [5.698, 3.785, 17.012], [9.552, 0.983, 17.008], [6.098, 7.37, 18.939], [7.739, 0.833, 20.716], [8.265, 0.568, 14.173], [0.696, 7.104, 14.71], [9.487, 8.571, 22.473], [0.588, 8.799, 18.362], [2.455, 2.016, 18.912], [7.74, 4.616, 22.103], [0.52, 5.236, 18.229], [9.487, 5.765, 22.532], [0.276, 7.655, 16.709], [0.739, 4.614, 22.109], [1.733, 3.222, 14.601], [5.987, 3.325, 22.474], [3.947, 9.159, 16.465], [0.739, 0.831, 20.715], [0.74, 6.08, 20.716], [2.487, 3.325, 22.48], [9.49, 7.199, 21.003], [4.23, 8.61, 20.52], [9.442, 2.256, 18.786], [4.237, 6.084, 20.715], [6.029, 2.073, 18.932], [9.235, 7.57, 14.072], [1.659, 8.843, 14.727], [5.198, 6.024, 15.016], [6.261, 1.212, 14.677], [8.192, 5.049, 18.002], [7.516, 4.896, 14.675], [2.898, 3.934, 17.303], [7.085, 6.93, 14.73], [10.207, 3.369, 14.348], [10.412, 2.407, 12.443], [3.798, 5.259, 16.069], [9.612, 6.073, 17.339], [7.493, 7.845, 12.549], [1.023, 10.438, 17.155], [3.057, 3.022, 12.433]]}, "run_times": ["melt and quench of 2 cells with the learned potential PET-MAD, 64 runs (158 atoms): 1,996 to 6,061 s each on 4 vCPUs (AMD EPYC, Intel Xeon).", "r²SCAN relaxation, 128 runs (158 atoms): 222 to 3,724 s each on 16 vCPUs (AMD EPYC, Intel Xeon).", "HSE06 single point, 4 runs (158 atoms): 370 to 707 s each on 16 vCPUs (AMD EPYC, Intel Xeon)."]}